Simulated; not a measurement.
{"formula": "Nb2SnC", "space_group": "P6_3/mmc", "property": "relaxed structure and ground state", "method": {"name": "AM05", "program": "VASP 6.6.1", "in_general": "The crystal is relaxed with density functional theory in VASP, a plane-wave PAW code, using AM05, a GGA functional, with spin. DFT starts from a learned potential's guess (PET-MAD or PET-OMat) where that lies near the starting structure, and from the starting structure too where the guess goes far. A few collinear magnetic orders are tried wherever a moment survives, and the relaxation keeps the starting symmetry unless such an order lowers it. All this is at 0 K, for perfectly ordered crystals, without zero-point energy, spin–orbit coupling, a Hubbard U or long-range dispersion forces. VASP gives the energies, forces and stresses, and our own optimiser moves the atoms and the cell, with the stress corrected for the finite cutoff."}, "values": {"volume_Å3_per_atom": 15.49, "density_g_per_cm3": 8.48, "band_gap_eV": 0.0, "magnetic_order": "none"}, "structure": {"cell": {"a": 3.223, "c": 13.771}, "sites": [["Nb", "4f", "1/3", "2/3", 0.5827], ["Sn", "2c", "1/3", "2/3", 0.25], ["C", "2a", 0, 0, 0]], "relaxed_in": "AM05", "starting_structure": "a calculated one from the Materials Project", "before_relaxation": {"space_group": "P6_3/mmc", "cell": {"a": 3.283, "c": 13.769}, "sites": [["Nb", "4f", "1/3", "2/3", 0.5833], ["Sn", "2c", "1/3", "2/3", 0.25], ["C", "2a", 0, 0, 0]]}}, "notes_on_the_results": {"notes": ["Relaxed Nb₂SnC: space group P6_3/mmc, 8 atoms in the primitive cell, 15.49 Å³ per atom, 8.48 g/cm³", "Neighbours: Nb has 3 C at 2.18 Å, 9 Nb (3 at 2.94 and 6 at 3.22 Å) and 3 Sn at 2.96 Å. Sn has 6 Nb at 2.96 Å and 6 Sn at 3.22 Å [anticuboctahedron]. C has 6 Nb at 2.18 Å [CNb₆ octahedron, angles 85 to 95°].", "Elemental C couldn't be calculated in AM05, so there is no formation energy.", "Magnetism: no moments. No lower state came from starting with parallel spins.", "Band gap (AM05): none, so it is a metal. The density of states at the Fermi level, averaged over about 0.1 eV, is 0.42 per eV per atom."]}, "run_times": {"this_calculation": ["VASP, AM05 single point, 4 runs (8 atoms): from 37 s (72 k-points, spin-polarised, light settings) to 73 s (432 k-points) on 16 vCPUs (AMD EPYC), summing to 4.0 min.", "The learned potential PET-OMat, finite-difference Hessian to precondition DFT's relaxation, 2 runs (8 atoms): 8 to 10 s each on 4 vCPUs.", "VASP, AM05 relaxation, 2 runs (8 atoms): 2.1 min (243 k-points, 4 steps) and 2.7 min (432 k-points, 3 steps) on 16 vCPUs (AMD EPYC).", "VASP, AM05 single point with band energies (8 atoms, 432 k-points, bands at 96 k-points): 1.7 min on 16 vCPUs (AMD EPYC).", "Together these used 2.8 vCPU-hours."]}}